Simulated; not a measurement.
{"formula": "Sr2ZnGa4Ge3", "space_group": "P-4m2", "property": "orbital make-up of the electronic states", "method": {"name": "r²SCAN, with Löwdin's projections of the states", "program": "our DFT code", "known_error": "In our tests on 61 crystals, our DFT code and VASP agreed within 0.05 eV on a centre and 1 point on a share nine times in ten, but another choice of orbitals often changes a share by 10 to 60% of itself, and typically moves a centre by 0.1 eV, or by 0.3 for an early metal's d and 0.7 for a metal's p."}, "notes": ["Our DFT code projects the states on free atoms' orbitals, made orthogonal by Löwdin's method, and our own script averages over energy, so counts and shares are approximate.", "A shell's centre is the mean energy of the middle 80% of its filled states, over all its element's atoms, and its marks are the means around their 10% and 90% points. Its count includes its share of the bonds, so a formally empty shell has one too.", "In our tests against measurement (in arXiv:1505.05245 and arXiv:2007.11150), r²SCAN put the d states of Zn and Cd 1.6 to 3.2 eV too high.", "Energies are from the Fermi level, and states are counted down to −17 eV. A shell may have gaps between its marks, so its centre is a mean and needn't be a level. Weight in a distant band can pull a mark far out, and the centre too.", "Densities of states are of both spins, and are converged to about 5%, except beside narrow peaks and in dips. Those at the Fermi level are averaged over about 0.1 eV, so beside a steep edge they take in its tail.", "The rest of the states lies in shells that aren't named, such as most elements' outer s, or in no orbital, as between the atoms. Most metals' empty p shells aren't projected on, so their neighbours' counts and shares take in part of that weight.", "The empty d shell of Sr is projected on for the shares, and not for the counts.", "The d shell of Sr is wide enough to take in part of the neighbours' states, so its weight at the Fermi level can be too high."], "values": {"filled_shells": {"Zn 3d": {"electrons_per_atom": 10.0, "centre_eV": -7.59, "lower_mark_eV": -7.9, "upper_mark_eV": -7.3}, "Ga 4s": {"electrons_per_atom": 1.3, "centre_eV": -6.52, "lower_mark_eV": -10.7, "upper_mark_eV": -1.6}, "Ga 4p": {"electrons_per_atom": 2.3, "centre_eV": -3.77, "lower_mark_eV": -9.7, "upper_mark_eV": -0.8}, "Ge 4s": {"electrons_per_atom": 1.4, "centre_eV": -8.91, "lower_mark_eV": -11.2, "upper_mark_eV": -3.4}, "Ge 4p": {"electrons_per_atom": 3.0, "centre_eV": -3.68, "lower_mark_eV": -7.5, "upper_mark_eV": -1.1}}, "states_at_the_fermi_level_per_eV_per_atom": 0.23, "mean_states_per_eV_per_atom_in_ranges_from_the_fermi_level": {"−1.5 to 0 eV": 0.32, "−0.3 to 0 eV": 0.27, "0 to 0.3 eV": 0.23, "0 to 1.5 eV": 0.38}, "shares_at_the_fermi_level_percent": {"Ga 4p": 37, "Ge 4p": 18, "Sr 4d": 16, "Ga 4s": 13, "Ge 4s": 7, "the rest": 9}, "states_at_the_fermi_level_per_eV_per_atom_of_its_element": {"Sr 4d": 0.18, "Zn 3d": 0.008, "Ga 4s": 0.075, "Ga 4p": 0.21, "Ge 4s": 0.051, "Ge 4p": 0.14}}, "structure": {"cell": {"a": 4.607, "c": 10.081}, "sites": [["Sr", "2g", 0, 0.5, 0.2429], ["Zn", "1a", 0, 0, 0], ["Ga", "1c", 0.5, 0.5, 0.5], ["Ga", "1d", 0, 0, 0.5], ["Ga", "2g", 0, 0.5, 0.8758], ["Ge", "1b", 0.5, 0.5, 0], ["Ge", "2g", 0, 0.5, 0.6241]], "relaxed_in": "r²SCAN", "starting_structure": "a calculated one from the Alexandria database"}, "ground_state": {"method": "r²SCAN", "program": "our DFT code", "energy_above_hull_meV_per_atom": 74, "magnetic_order": "none"}, "notes_on_the_results": {"notes": ["Within 1.5 eV of the Fermi level the density of states, per eV and atom and averaged over about 0.1 eV, is highest (0.51) at +0.80 eV. Within 1.5 eV of the Fermi level it is lowest (0.14) at −0.75 eV."]}, "run_times": {"this_property": ["Our DFT code, r²SCAN single point with density of states, 2 runs (10 atoms, 256 k-points, 1,372-point k-mesh for the density of states): 28 to 29 s each on 16 vCPUs (AMD EPYC).", "Of these, the runs added for the analysis of the shells (methods run: r²SCAN) used 7.5 vCPU-minutes.", "Of these, the runs added for the analysis of the Fermi level (methods run: r²SCAN) used 7.7 vCPU-minutes.", "A calculation may also rest on runs that weren't added for it."]}}